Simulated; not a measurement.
{"formula": "C14H18ClNO2", "space_group": "P-1", "property": "effective masses", "method": {"name": "r²SCAN+rVV10 without spin–orbit coupling or phonons, as the bare bands' conductivity masses, averaged over each edge's carriers at 300 K", "program": "The DFT code and BoltzTraP2 26.3.1"}, "notes": ["A carrier's mass is the harmonic mean over directions.", "The distance to the next band is the least at one k-point, among the states within 0.1 eV of the edge.", "Values are capped at 50 mₑ. A heavier mass is only rough, and the interpolation's noise can make it far too light.", "Coordinates of k are in the reciprocal axes of the conventional cell.", "The remaining notes are on the crystal's structure and ground state.", "In a crystal of molecules, the gap in r²SCAN+rVV10 was typically 35 to 45% narrower than by G₀W₀ in our tests."], "caution": "Some of these results are doubtful; see the notes after them.", "values": {"electron_mass_mₑ": 2.9, "electron_masses_by_direction_mₑ": {"at 2° from a": 1.2, "at 10° from b": 5.8, "normal to the ab plane": "over 50"}, "electron_density_of_states_mass_mₑ": 6.0, "effective_density_of_conduction_states_at_300_K_per_cm3": 3.7e+20, "conduction_bottom_at": "zone-boundary point k = (0.5, 0.5, 0)", "distance_to_the_next_conduction_band_eV": 0.07, "hole_mass_mₑ": 6.2, "hole_masses_by_direction_mₑ": {"along a": 2.1, "at 9° from c": "over 50", "at 6° from the normal to the ac plane": "over 50"}, "hole_density_of_states_mass_mₑ": 7.2, "effective_density_of_valence_states_at_300_K_per_cm3": 4.8e+20, "valence_top_at": "zone-boundary point k = (0.5, 0, 0.5)", "distance_to_the_next_valence_band_eV": 0.02}, "structure": {"cell": {"a": 5.271, "b": 9.919, "c": 13.544, "alpha": 68.54, "beta": 83.62, "gamma": 82.84}, "sites": [["C", "2i", 0.0269, 0.2174, 0.3616], ["C", "2i", 0.0184, 0.8281, 0.7307], ["C", "2i", 0.0228, 0.6938, 0.8339], ["C", "2i", 0.0406, 0.7291, 0.9323], ["C", "2i", 0.0506, 0.7894, 0.1172], ["C", "2i", 0.1556, 0.1527, 0.9456], ["C", "2i", 0.1588, 0.1837, 0.0375], ["C", "2i", 0.1318, 0.6378, 0.5349], ["C", "2i", 0.174, 0.5433, 0.7218], ["C", "2i", 0.221, 0.5753, 0.8194], ["C", "2i", 0.2461, 0.6747, 0.9966], ["C", "2i", 0.2524, 0.7038, 0.089], ["C", "2i", 0.2556, 0.9084, 0.7077], ["C", "2i", 0.4604, 0.108, 0.5868], ["H", "2i", 0.0504, 0.412, 0.4541], ["H", "2i", 0.0303, 0.1239, 0.4359], ["H", "2i", -0.0119, 0.4961, 0.7347], ["H", "2i", 0.1429, 0.0945, 0.2619], ["H", "2i", 0.1668, 0.3462, 0.158], ["H", "2i", 0.1244, 0.7357, 0.4636], ["H", "2i", 0.2177, 0.2603, 0.3456], ["H", "2i", 0.2093, 0.4757, 0.8895], ["H", "2i", 0.2873, 0.5607, 0.5225], ["H", "2i", 0.3108, 0.0852, 0.9224], ["H", "2i", 0.3212, 0.1409, 0.0862], ["H", "2i", 0.3217, 0.4622, 0.7089], ["H", "2i", 0.4068, 0.6099, 0.9742], ["H", "2i", 0.4143, 0.6096, 0.8104], ["H", "2i", 0.4126, 0.6611, 0.1385], ["H", "2i", 0.3605, 0.9578, 0.4185], ["H", "2i", 0.4273, 0.1913, 0.5095], ["H", "2i", 0.4685, 0.1562, 0.6469], ["O", "2i", 0.2481, 0.0199, 0.6138], ["O", "2i", 0.4298, 0.8824, 0.7649], ["N", "2i", 0.1742, 0.6739, 0.626], ["Cl", "2i", 0.0575, 0.8222, 0.2346]], "relaxed_in": "r²SCAN+rVV10", "starting_structure": "a measured one from the Crystallography Open Database"}, "ground_state": {"method": "r²SCAN+rVV10", "program": "dft", "energy_above_hull_meV_per_atom": 193, "magnetic_order": "none"}, "notes_on_the_results": {"notes": ["Electrons, whose edge lies at the zone-boundary point k = (0.5, 0.5, 0): 1.19 mₑ at 2° from a, 5.76 at 10° from b and 850 normal to the ab plane, with a harmonic mean of 2.94. Their density-of-states mass, with all bands and valleys, is 6.00 mₑ. At the edge's own wavevector, the next band lies 0.33 eV higher. Among the states within 0.1 eV of the edge, that vertical distance falls to about 0.07 eV.", "Holes, whose edge lies at the zone-boundary point k = (0.5, 0, 0.5): 2.15 mₑ along a, 64 at 9° from c and 280 at 6° from the normal to the ac plane, with a harmonic mean of 6.19. Their density-of-states mass, with all bands and valleys, is 7.16 mₑ. At the edge's own wavevector, the next band lies 0.06 eV lower. Among the states within 0.1 eV of the edge, that vertical distance falls to about 0.02 eV.", "The remaining notes are on the crystal's structure and ground state.", "Its volume ends 7% smaller than in the measured structure from which it began. The calculation leaves out thermal and zero-point expansion."], "on_the_method": {"known_error": "We have no test on crystals of molecules or on bands as narrow as its holes', whose masses depend strongly on the functional, and whose real carriers often hop as small polarons."}}, "run_times": {"this_property": ["r²SCAN+rVV10 single point with band energies, 5 runs (72 atoms, 24 k-points): from 15 s (bands at 50 k-points) to 91 s (bands at 265 k-points) on 16 vCPUs, summing to 5.2 min.", "BoltzTraP2, band interpolation and Boltzmann transport (72 atoms, 6 bands, 581 irreducible k-points): 4 s on 4 vCPUs (AMD EPYC).", "Together these used 84 vCPU-minutes."]}}